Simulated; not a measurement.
{"formula": "Sr3Sc4O9", "space_group": "R3", "property": "Seebeck coefficient against doping and temperature", "of": {"carriers": "holes"}, "method": {"name": "Boltzmann equation at a constant relaxation time, on HSE06's bands with spin–orbit coupling, as our own script fitted them to its levels and r²SCAN's", "program": "The DFT code and BoltzTraP2 26.3.1"}, "notes": ["BoltzTraP2 interpolated the bands from 103 k-points that symmetry leaves distinct, and misses further points near the edges by about 3 meV.", "Each mass is that of one parabolic band with as many holes and the same conductivity or Seebeck coefficient.", "The values without an axis are for grains of all orientations side by side.", "While one sign of carrier conducts, the coefficient depends on how the relaxation time changes with energy, and not on its length. The second set of values has scattering in proportion to the density of states, which in doped crystals missed measurements by more, nearly always falling short, and sometimes had the wrong sign.", "Doping only moves the Fermi level in the static crystal's bands, which is crude at 10²¹ per cm³. Phonon drag and polarons are left out, and whether the crystal can be so doped or so heated isn't calculated.", "The remaining notes are on the crystal's structure and ground state.", "The gap in r²SCAN is typically 20 to 30% too narrow, by our tests."], "caution": "Some of these results are doubtful; see the notes after them.", "structure": {"cell": {"a": 5.671, "c": 23.6}, "sites": [["Sr", "3a", 0, 0, 0], ["Sr", "3a", 0, 0, 0.1686], ["Sr", "3a", 0, 0, 0.5774], ["Sc", "3a", 0, 0, 0.3029], ["Sc", "3a", 0, 0, 0.4276], ["Sc", "3a", 0, 0, 0.7415], ["Sc", "3a", 0, 0, 0.8669], ["O", "9b", 0.0127, 0.5733, 0.0294], ["O", "9b", 0.1068, 0.3347, 0.9182], ["O", "9b", 0.1151, 0.7735, 0.4763]], "relaxed_in": "r²SCAN", "starting_structure": "a calculated one from the Alexandria database"}, "values": {"net_doping_per_cm3": [1e+18, 1e+19, 1e+20, 1e+21], "seebeck_coefficient_microvolt_per_K": {"300 K": [756, 558, 363, 182], "600 K": [840, 642, 444, 248], "900 K": [882, 684, 486, 289]}, "seebeck_coefficient_with_scattering_by_density_of_states_microvolt_per_K": {"300 K": [636, 438, 245, 93], "600 K": [769, 571, 374, 189], "900 K": [839, 641, 443, 251]}, "seebeck_coefficient_by_axis_microvolt_per_K": {"a": {"300 K": [753, 555, 360, 177], "600 K": [834, 636, 438, 242], "900 K": [876, 678, 480, 283]}, "c": {"300 K": [771, 573, 378, 201], "600 K": [864, 665, 467, 272], "900 K": [902, 704, 506, 308]}}, "conductivity_over_relaxation_time_1e18_per_ohm_m_s": {"300 K": [0.0055, 0.055, 0.54, 4.8], "600 K": [0.0035, 0.035, 0.35, 3.3], "900 K": [0.0027, 0.027, 0.27, 2.6]}, "conductivity_over_relaxation_time_by_axis_1e18_per_ohm_m_s": {"a": {"300 K": [0.0067, 0.067, 0.66, 5.8], "600 K": [0.0042, 0.042, 0.41, 3.9], "900 K": [0.0031, 0.031, 0.31, 3.0]}, "c": {"300 K": [0.003, 0.03, 0.29, 2.7], "600 K": [0.0023, 0.023, 0.23, 2.2], "900 K": [0.0019, 0.019, 0.19, 1.9]}}, "fermi_level_below_the_valence_band_top_eV": {"300 K": [-0.15, -0.09, -0.03, 0.03], "600 K": [-0.39, -0.27, -0.15, -0.02], "900 K": [-0.64, -0.46, -0.28, -0.09]}, "conductivity_mass_in_electron_masses": {"300 K": [5.1, 5.2, 5.2, 5.9], "600 K": [8.0, 8.0, 8.0, 8.5], "900 K": [10, 10, 10, 11]}, "seebeck_mass_in_electron_masses": {"300 K": [7.7, 7.7, 7.8, 8.2], "600 K": [7.3, 7.3, 7.3, 7.2], "900 K": [6.8, 6.8, 6.8, 6.7]}, "highest_power_factor_over_relaxation_time_1e10_W_per_m_K2_s": {"300 K": 16, "600 K": 20, "900 K": 22}, "doping_at_that_power_factor_per_cm3": {"300 K": 1e+21, "600 K": 1e+21, "900 K": 1e+21}, "seebeck_coefficient_at_that_power_factor_microvolt_per_K": {"300 K": 182, "600 K": 248, "900 K": 289}, "gap_of_these_bands_eV": 5.07}, "ground_state": {"method": "r²SCAN", "program": "dft", "energy_above_hull_meV_per_atom": 39, "magnetic_order": "none"}, "notes_on_the_results": {"notes": ["The holes are so heavy that they may hop rather than move in bands, which the calculation assumes.", "The bands are r²SCAN's, corrected by a fit to HSE06's own levels at 35 k-points. Near the edges the fit misses a point that is left out of it by about 2 meV, on average.", "The bands have a gap of 5.07 eV, against a gap of 4.09 eV in r²SCAN with spin–orbit coupling.", "Within 0.3 eV of their top, the valence bands have maxima at the zone-boundary point k = (0, 0, 1.5) (one valley), at the zone-boundary point k = (0, 0.5, 1) (3 valleys, 0.04 eV lower), at a point near k = (0.19, −0.18, 0.15) (one valley, 0.10 eV lower), at Γ (one valley, in one spin–orbit branch, 0.17 eV lower) and further off at other points. Here k is in the reciprocal axes of the conventional cell. Valleys with a barrier of under 15 meV between them count as one. Where the coupling parts the spins, a valley that is named for a point may lie beside it.", "The highest power factor is sought among the dopings of 10¹⁷ to 10²¹ per cm³ that give the coefficient the carriers' own sign, and leave the Fermi level within 0.5 eV of the gap. At 300, 600 and 900 K it is still rising at one of those limits."], "on_the_method": {"known_error": "In our only tests with gaps over 1 eV in r²SCAN, on three oxides and TiCoSb, whose gaps reach 2.2 eV, it fell short of all 14 measured coefficients, typically by a third."}}, "run_times": {"this_property": ["r²SCAN+SOC single point with band energies, 5 runs (16 atoms, 49 k-points): from 14 s (bands at 5 k-points) to 45 s (bands at 77 k-points) on 16 vCPUs (AMD EPYC), summing to 2.3 min.", "Gaussian-process model of a hybrid's correction to the bands, 3 runs: 2 s each on 4 vCPUs (AMD EPYC), summing to 6 s.", "HSE06+SOC single point with band energies, 2 runs (16 atoms, 25 k-points, light settings): 4.5 min (bands at 12 k-points) and 5.9 min (bands at 18 k-points) on 16 vCPUs (AMD EPYC).", "BoltzTraP2, band interpolation and Boltzmann transport (16 atoms, 28 bands, 103 irreducible k-points): 13 s on 4 vCPUs (AMD EPYC).", "BoltzTraP2, band interpolation and search for valleys (16 atoms, 28 bands, 103 irreducible k-points): 4 s on 4 vCPUs (AMD EPYC).", "Together these used 3.4 vCPU-hours."]}}